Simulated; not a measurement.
{"formula": "CsHgRhF6", "space_group": "P312", "property": "refractive index and optical absorption", "method": {"name": "r²SCAN by independent particles, moved to HSE06's gap, without excitons, local fields, phonons or spin–orbit coupling", "program": "dft", "known_error": "In our tests on 54 crystals with direct gaps over 1.2 eV, it missed the refractive index measured below the gap by 3% on average, while Abbe numbers were about a quarter too high, and absorption near the edge was often only half the measured."}, "notes": ["If p, d or f levels of Hg form a band edge, spin–orbit coupling mixes them, which can brighten a weak or forbidden transition, though not one that parity forbids, and can shrink the spread between polarisations.", "If this gap lies between the filled and the empty d levels of Rh, excitations within that shell can absorb light far below it.", "The onsets share the error of HSE06's gap. In our tests on 13 compounds of Ru, Rh or Os without moments, to which it gave under 2.3 eV, HSE06's gap was always wider than the measured one, by 0.35 eV on average.", "The remaining notes are on the crystal's structure and ground state.", "In our tests on compounds of Rh, Ir, Pd, Pt or Au with oxygen or a halogen, the gap in r²SCAN was typically 30 to 50% narrower than HSE06's, which may itself be too wide.", "With spin–orbit coupling a gap in r²SCAN is usually too narrow, so it needn't be nearer the real one than the gap without."], "caution": "Some of these results are doubtful; see the notes after them.", "structure": {"cell": {"a": 5.84, "c": 6.281}, "sites": [["Cs", "1a", 0, 0, 0], ["Hg", "1d", "1/3", "2/3", 0.5], ["Rh", "1f", "2/3", "1/3", 0.5], ["F", "6l", 0.3909, 0.0448, 0.674]], "relaxed_in": "r²SCAN", "starting_structure": "a calculated one from the Alexandria database"}, "values": {"refractive_index_at_long_wavelengths": 1.58, "electronic_permittivity": 2.5, "refractive_index_at_589_nm": 1.61, "refractive_index_at_589_nm_by_polarisation": {"across c": 1.65, "along c": 1.54}, "birefringence_at_long_wavelengths": 0.09, "birefringence_at_589_nm": 0.115, "abbe_number": 22, "onset_of_direct_absorption_at_1_per_μm_eV": 3.68, "onset_above_band_gap_eV": 0.11, "onset_of_direct_absorption_at_10_per_μm_eV": 3.94, "direct_absorption_at_589_nm_per_μm": 0, "efficiency_of_an_ideal_solar_cell_0.5_μm_thick_by_direct_absorption_percent": 0.6}, "ground_state": {"method": "r²SCAN", "program": "dft", "energy_above_hull_meV_per_atom": 6, "magnetic_order": "none"}, "notes_on_the_results": {"notes": ["Every transition is moved up by 1.57 eV, which makes the least direct gap 3.65 eV, as in HSE06. The band gap in HSE06 is 3.57 eV, and without phonons nothing is absorbed between the two.", "The transition across r²SCAN's least direct gap, at Γ, is weak: its Kane energy 2|p|²/m is 0.14 eV, as a mean over polarisations (0.21 across c and 0.00 along c). That is summed over the 2 transitions within about 0.03 eV of the lowest. No transition at that point up to 3.0 eV higher has a mean Kane energy of 1 eV.", "Some polarisation reaches 1 per μm at 3.67 eV, and at 4.52 eV all of them do, a spread of 0.85 eV. By axis, it is first reached at 3.67 eV across c and 4.52 eV along c. In between, the strongest absorption falls back to 0.01 per μm, at 4.39 eV.", "Up to 11 eV, the mean ε₂, smoothed by 0.1 eV, has 7 peaks, of which the lowest in energy and the most prominent are 2.4 at 4.1 eV, 0.66 at 4.8 eV, 2.9 at 7.6 eV and 4.4 at 8.6 eV.", "Spin–orbit coupling, which is left out, narrows the least direct gap by 0.11 eV, and may move the onsets by as much."]}, "run_times": {"this_property": ["HSE06 single point with band energies (9 atoms, 4×4×4 k-mesh, bands at 1 k-point): 12 s on 16 vCPUs (AMD EPYC).", "r²SCAN single point with independent-particle optics (9 atoms, 5×5×5 k-mesh, 85 bands, k·p interpolation between the k-points): 45 s on 4 vCPUs (Intel Xeon).", "r²SCAN single point with independent-particle optics (9 atoms, 5×5×5 k-mesh, 1 k-point for the optics, 21 empty bands): 16 s on 4 vCPUs (Intel Xeon).", "Together these used 7.3 vCPU-minutes."]}}